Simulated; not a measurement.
{"formula": "BiMgVO5", "space_group": "P2_1/c", "property": "point defect", "of": {"defect": "Mg vacancy"}, "method": {"name": "HSE06 supercell at one k-point, with the atoms held where r²SCAN left them after a search in PBEsol, and corrected for its size", "program": "VASP 6.6.1, with our DFT code for the band gap and the permittivities, and pydefect 0.10.1 for the correction", "known_error": "This sort of defect wasn't checked systematically, but donors' levels deeper than 0.1 eV were 0.3 eV from measured ones on average, and anion vacancies' 0.5 eV; it binds localised holes less deeply than our study in r²SCAN, by up to 2 eV in the widest gaps."}, "notes": ["Charges from +4 to −2 were calculated, in a supercell of 96 atoms whose images lie 10.4 Å apart. There, at one mean-value k-point, away from Γ, VASP relaxed 61 defect structures with PBEsol, and then, with r²SCAN, the best at each charge that the defect held. A relaxation stops, often at its first step in the second functional, once it is predicted to gain under 4 meV more in the first or 8 meV in the second, and that gain is counted. One that runs out of steps may have up to 50 meV left. The size correction (after Kumagai and Oba) uses a static permittivity of 9 to 22 by axis.", "At a charge of 0 or above, the vacancy's holes can bond the anions around it in many ways. So further starting structures brought those anions together, or moved one towards the empty site. The most promising new structures, if any, were also relaxed in r²SCAN, and count where it finds them clearly lower. A still lower one isn't ruled out.", "Each charge's spin was chosen at a k-point that splits degenerate levels, and in PBEsol unless another came close there, so a higher one may be the true one. Only the nearest neighbours are listed, so longer bonds may be left out.", "The remaining notes are on the crystal's structure and ground state.", "With spin–orbit coupling a gap in r²SCAN is usually too narrow, so it needn't be nearer the real one than the gap without."], "caution": "Some of these results are doubtful; see the notes after them.", "structure": {"cell": {"a": 5.31, "b": 11.605, "c": 7.847, "beta": 113.03}, "sites": [["Bi", "4e", 0.0656, 0.0947, 0.1796], ["Mg", "4e", 0.4491, 0.079, 0.8236], ["V", "4e", 0.1897, 0.6492, 0.9732], ["O", "4e", 0.1493, 0.1729, 0.6311], ["O", "4e", 0.2373, 0.0261, 0.9837], ["O", "4e", 0.2569, 0.5731, 0.1741], ["O", "4e", 0.2958, 0.5699, 0.8261], ["O", "4e", 0.3261, 0.7145, 0.5155]], "relaxed_in": "r²SCAN", "starting_structure": "a calculated one from the Materials Project"}, "values": {"host_band_gap_eV": 4.4, "stable_charges": [3, 2, -2], "further_charges_may_be_stable": true, "transition_levels": [{"charges": "+3/+2", "above_valence_band_eV": 0.64, "below_conduction_band_eV": 3.76}, {"charges": "+2/-2", "above_valence_band_eV": 1.19, "below_conduction_band_eV": 3.2}]}, "ground_state": {"method": "r²SCAN", "program": "our DFT code", "energy_above_hull_meV_per_atom": 0, "magnetic_order": "none"}, "notes_on_the_results": {"notes": ["VASP then ran HSE06 on six of the defect's structures and on the perfect cell, with the atoms held. Those are the states that were stable in r²SCAN or might become so, and the hybrid hasn't tested any other charge. The valence-band top is the perfect cell's highest level, moved by r²SCAN's step from its k-point to the true top, and the gap of 4.4 eV is HSE06's by our DFT code. These values leave out spin–orbit coupling, which narrows the ground state's gap by 0.11 eV.", "As the Fermi level rises through the gap, the defect's charge goes from +3 to +2, then −2. (+3/+2) lies 0.64 eV above the valence-band top and 3.76 eV below the conduction-band bottom. (+2/−2) lies 1.19 eV above the valence-band top and 3.20 eV below the conduction-band bottom. It takes more than one electron at once (negative U), and there the charge +1 lies 0.00 eV higher, 0 lies 0.17 eV higher and −1 lies 0.27 eV higher.", "Counting from the valence-band top, the study from r²SCAN's energies, in the same gap, has (+3/+2) at 0.59 eV; (+2/−1) unsettled at 1.01 eV; (−1/−2) at 1.42 eV. That study's energy at a charge of −1 isn't plain r²SCAN's, whose self-interaction tends to spread a carrier. The trapped hole's energy is taken from its orbital, as calculated in the same structure without that carrier.", "At a charge of −2, its 6 nearest O (at first 2.03 to 2.14 Å away) move about 0.15 Å outwards. At a charge of +2, with two unpaired electrons and 92% of the atoms' spin on two O, one O atom nearby moves 1.9 Å towards the site, and then has 1 V at 1.69 Å, while one other O atom moves 1.9 Å, and two O have formed a bond of 1.22 Å. At a charge of +3, with one unpaired electron and 88% of the atoms' spin on three O, one O atom nearby moves 2.0 Å, into the empty site, and then has 2 O at 1.36 Å, while 2 other O atoms move 1.3 to 1.8 Å.", "At a charge of +1, HSE06 leaves a force of 1.6 eV/Å, net of any in the perfect cell, on an atom of a localised state that misses being stable by 0.00 eV, so that state might gain up to some tenths of an eV by relaxing. With self-interaction taken out, the study in r²SCAN traps a hole 1.42 eV from the valence-band top, at a charge of −1. Methods can differ by half an eV or more on such a carrier, even on one structure.", "The study in r²SCAN has these doubts, which the hybrid hasn't tested. With the Fermi level at the valence-band top, Bi on Mg's site and a distant vacancy of Bi together cost 1.7 eV less, so there this vacancy may turn into such a pair.", "In the study in r²SCAN, the last hole at a charge of +3 is bound hardly more deeply, if at all, than one that traps itself in the perfect crystal, which gains 0.47 eV with its self-interaction avoided. So it may belong or pass to the host, and that charge may not be stable. In such a compound of Bi and V, HSE06's gap may be too wide as well as too narrow, and the levels' depths err with it.", "The remaining notes are on the crystal's structure and ground state.", "Learned potentials relaxed some other structures of this formula and put them higher, and DFT didn't calculate them, so one may still be lower.", "The ground state's band edges weren't searched for again with spin–orbit coupling, so its gap with that may be too wide.", "Without spin–orbit coupling, a wide gap in r²SCAN of an oxide of Bi is typically within about 10% of the measured edge of absorption."]}, "run_times": {"this_property": ["Our DFT code, r²SCAN single point (32 atoms, 24 k-points): 20 s on 4 vCPUs (AMD EPYC).", "Our DFT code, HSE06 single point with band energies (32 atoms, 12 k-points, bands at 5 k-points): 3.6 min on 16 vCPUs (AMD EPYC).", "Our DFT code, r²SCAN single point with band energies (32 atoms, 48 k-points, bands at 4 k-points): 12 s on 16 vCPUs (AMD EPYC).", "Our DFT code, r²SCAN DFPT Γ-point phonons, permittivity and Born charges with their ground state (32 atoms, 24 k-points, further k-points of its own for the field's response): 99 s on 16 vCPUs (AMD EPYC).", "pydefect, finite-size charge corrections, 63 runs: 2 to 9 s each on 4 vCPUs, summing to 3.0 min.", "Its runs, timed or not, include those on the perfect crystal, and the semilocal search for the defect's structures."]}}